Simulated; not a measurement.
{"formula": "Cs3BiF8", "space_group": "P6_3mc", "property": "Bader charges", "method": {"name": "r²SCAN, with Bader's analysis of the density", "program": "our DFT code", "known_error": "In our tests on over 100 crystals, our DFT code's and VASP's mean charges of an element differed by 0.01 e in the median, and by about 0.3 e at most, in perchlorates, where our DFT code's match a calculation with all the electrons."}, "notes": ["Sites are numbered by element in the order of the structure's list, and are given only where an element's atoms differ by 0.05 e or more.", "A Bader charge is not an oxidation state: in a salt it's usually smaller, and in an alloy it also counts how the atoms share the space.", "Our own script averages the atoms' charges, and gives any maximum of the density on a bond between two like atoms of a non-metal or metalloid to those atoms.", "The values leave out spin–orbit coupling.", "The remaining notes are on the crystal's structure and ground state.", "The gap of a halide in r²SCAN is typically 25 to 35% too narrow, by our tests."], "structure": {"cell": {"a": 9.063, "c": 7.013}, "sites": [["Cs", "6c", 0.1572, 0.8428, 0], ["Bi", "2b", "1/3", "2/3", 0.4964], ["F", "2a", 0, 0, 0.2542], ["F", "2b", "1/3", "2/3", 0.7925], ["F", "6c", 0.2069, 0.7931, 0.5754], ["F", "6c", 0.4342, 0.5658, 0.3087]], "relaxed_in": "r²SCAN", "starting_structure": "a calculated one from the Alexandria database"}, "values": {"mean_charges_e": {"Cs": 0.93, "Bi": 3.0, "F": -0.72}, "charges_of_unlike_sites_e": {"F1": -0.88, "F2": -0.69, "F3": -0.7, "F4": -0.7}, "mean_basin_volumes_Å3": {"Cs": 35.2, "Bi": 11.6, "F": 16.5}}, "ground_state": {"method": "r²SCAN", "program": "our DFT code", "energy_above_hull_meV_per_atom": 0, "magnetic_order": "none"}, "run_times": {"this_property": ["Our DFT code, r²SCAN single point with Bader charges (24 atoms, 96 k-points): 27 s on 4 vCPUs (AMD EPYC)."]}}